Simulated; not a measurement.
{"formula": "Cs2ZnGeS4", "space_group": "Fddd", "property": "refractive index and optical absorption", "method": {"name": "r²SCAN+rVV10 by independent particles, moved to HSE06's gap, without excitons, local fields, phonons or spin–orbit coupling", "program": "dft", "known_error": "In our tests on 54 crystals with direct gaps over 1.2 eV, it missed the refractive index measured below the gap by 3% on average, while Abbe numbers were about a quarter too high, and absorption near the edge was often only half the measured."}, "notes": ["The onsets share the error of HSE06's gap. In our tests on 150 semiconductors to which it gave 1 to 4 eV, HSE06 missed the measured gap by 0.3 eV on average, and was up to about 1 eV too narrow in ionic ones.", "The remaining notes are on the crystal's structure and ground state.", "The gap in r²SCAN+rVV10 is typically 20 to 30% too narrow, by our tests."], "values": {"refractive_index_at_long_wavelengths": 1.99, "electronic_permittivity": 3.95, "refractive_index_at_589_nm": 2.04, "refractive_index_at_589_nm_by_polarisation": {"along a": 2.12, "along b": 2.0, "along c": 2.02}, "birefringence_at_long_wavelengths": 0.109, "birefringence_at_589_nm": 0.119, "abbe_number": 24, "onset_of_direct_absorption_at_1_per_μm_eV": 4.13, "onset_above_band_gap_eV": 0.16, "onset_of_direct_absorption_at_10_per_μm_eV": 5.1, "direct_absorption_at_589_nm_per_μm": 0, "efficiency_of_an_ideal_solar_cell_0.5_μm_thick_by_direct_absorption_percent": 0.0}, "structure": {"origin_choice": 2, "cell": {"a": 5.941, "b": 13.399, "c": 24.167}, "sites": [["Cs", "16g", 0.125, 0.125, 0.446], ["Zn", "8a", 0.125, 0.125, 0.125], ["Ge", "8b", 0.125, 0.125, 0.625], ["S", "32h", 0.1085, 0.2845, 0.9265]], "relaxed_in": "r²SCAN+rVV10", "starting_structure": "a calculated one from the Alexandria database"}, "ground_state": {"method": "r²SCAN+rVV10", "program": "dft", "energy_above_hull_meV_per_atom": 0, "magnetic_order": "none"}, "notes_on_the_results": {"notes": ["Every transition is moved up by 0.78 eV, which makes the least direct gap 3.98 eV, as in HSE06. That is also its band gap, to within 0.02 eV.", "The transition across r²SCAN+rVV10's least direct gap, at Γ, is weak: its Kane energy 2|p|²/m is 0.06 eV, as a mean over polarisations (0.17 along a, 0.00 along b and 0.00 along c). That is summed over the 2 transitions within about 0.03 eV of the lowest. The first transition at that point whose mean Kane energy is 1 eV or more lies 0.13 eV higher.", "Some polarisation reaches 1 per μm at 4.12 eV, and at 4.31 eV all of them do, a spread of 0.20 eV. By axis, it is first reached at 4.31 eV along a, 4.12 eV along b and 4.12 eV along c.", "Up to 11 eV, the mean ε₂, smoothed by 0.1 eV, has peaks of 0.77 at 4.5 eV and 7.8 at 7.0 eV."]}, "run_times": {"this_property": ["HSE06 single point with band energies (16 atoms, 15 k-points, bands at 7 k-points): 29 s on 16 vCPUs (Intel Xeon).", "r²SCAN+rVV10 single point with independent-particle optics (16 atoms, 48 k-points, 24-point k-mesh for the optics, 153 bands, k·p interpolation between the k-points): 2.5 min on 4 vCPUs (Intel Xeon).", "r²SCAN+rVV10 single point with independent-particle optics (16 atoms, 48 k-points, 1 k-point for the optics, 36 empty bands): 59 s on 4 vCPUs (Intel Xeon).", "Together these used 22 vCPU-minutes."]}}